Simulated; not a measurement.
{"formula": "LaCoIrP2", "space_group": "I-4m2", "property": "magnetic ground state among collinear orders", "method": {"name": "r²SCAN", "program": "dft", "known_error": "On metals of V to Ni other than oxides and halides in our tests, it told rightly whether a magnet has a net moment or is an antiferromagnet in 82 of 96, made strong magnets' net moments 14% too large on average, and gave moments to 13 of 22 that have no magnetic order. Its competing phases and elements may have used any of our builds. Put on one zero, their energies agreed within 0.13 meV per atom in nine of ten, but about one magnetic run in fifty ended in another state."}, "notes": ["The moments are spins alone, and a site's is that within a sphere whose radius is about 0.4 of its atom's shortest bond.", "The values with spin–orbit coupling rest on a further run, with no atom moved and the spins started along c. All the others leave it out.", "r²SCAN puts the magnetic metals Cr, Fe and Co too low in energy beside many of their compounds, so one that has been made can seem unstable, most of all where that element is among its competing phases.", "Plain r²SCAN's moments in the antiferromagnetic metals that we tested were about right where the measured ones are large, but 1 to 2 μB too high where those are about 2 μB or less. Plain r²SCAN also gives moments, small or large, to many metals that have no magnetic order."], "caution": "Some of these results are doubtful; see the notes after them.", "structure": {"cell": {"a": 3.816, "c": 11.749}, "sites": [["La", "2a", 0, 0, 0], ["Co", "2c", 0, 0.5, 0.25], ["Ir", "2d", 0, 0.5, 0.75], ["P", "4e", 0, 0, 0.3584]], "relaxed_in": "r²SCAN", "starting_structure": "a calculated one from the Alexandria database"}, "values": {"magnetic_order": "antiferromagnetic", "kind_of_order_is_decided_in_this_method": false, "net_moment_μB_per_formula_unit": 0.0, "site_moments_μB": {"Co": [0.59, -0.59]}, "with_spin_orbit": {"sizes_of_spin_moments_μB": {"Co": 0.59}}, "without_it_on_the_same_k_points": {"sizes_of_spin_moments_μB": {"Co": 0.58}}, "list_of_orders": [{"order": "the ground state's order (spins opposed in half of the Co–Co pairs at 3.80 Å)", "energy_meV_per_magnetic_atom": -3.2}, {"order": "no moments", "energy_meV_per_magnetic_atom": 0}]}, "ground_state": {"method": "r²SCAN", "program": "dft", "energy_above_hull_meV_per_atom": 70}, "notes_on_the_results": {"notes": ["By their coarse meshes of k-points, the list's energies can be several meV off.", "The magnetic order is undecided, since the lowest states are too close to rank with confidence. The values are for one of them. Spins are opposed in half of the Co–Co pairs at 3.82 Å and in all at 5.40 Å. The spins form alternating (101) layers, 3.6 Å apart. Only some starts reach its moments, and DFT often gives such a metal moments that the real one lacks, so this one's may not be real.", "This is the lowest state found from seven collinear starts. The list's distances and energies, per Co, are from rougher runs with fewer k-points, on the structure relaxed from parallel spins. With the two compared states relaxed and with the full k-points, this state lies 3.3 meV per Co below the state without moments."]}}